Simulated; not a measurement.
{"material": "NbNi₃ on InAlAs₂(001)", "family": "metallic compounds on III–V and II–VI semiconductors", "design": {"semiconductor": "InAlAs2", "face": "(001)", "contact": "NbNi3"}, "name": "NbNi₃ on InAlAs₂(001)", "semiconductor": "InAlAs2", "semiconductor_face": "(001)", "contact": "NbNi3", "contact_structure": "relaxed from COD 1522733", "contact_space_group": "Pmmn", "spin": "none, so any magnetic order is left out", "terminating_element": null, "segregated_element": null, "method": "Periodic cells of alternating semiconductor and contact, each with two interfaces and its own orientation of the contact, which takes the strain. The learned potential PET-MAD chose each cell's endings and arrangement. Our DFT code then relaxed all but the semiconductor's middle in r²SCAN (PAW, 480 eV). A barrier joins r²SCAN's Fermi level to the bulk's HSE06 band edges through the electrostatic potential in that middle, with spin–orbit coupling in the valence edge. It and the interface energy are means of the cell's two interfaces. The interface energy is against the bulk semiconductor and the strained contact, whose strain energy is the learned potential's, at the chemical potentials given, which are in the middle of any range that is left free, and against the pure element for any added atoms. That with no reservoir has each cell at the potentials that favour it least, of those that the two crystals allow with the difference between the two mixed elements held as given. A relaxation has settled once its forces are under 0.12 eV/Å and the next step promises under 0.03 eV, or once they are under 0.35 eV/Å and two steps have gained under 0.03 eV.", "check_against_measurements": {"summary": "This method failed its comparison with measurements on such contacts. Against 47 published barriers of cleanly laid contacts on III–V crystals, nearly all pure metals and two on an antimony-covered face, it was 0.30 eV off (root mean square), and 0.19 eV too low on average. The difference between two contacts on one crystal was 0.22 eV off, which is worse than the 0.17 eV of predicting none, though the difference between two semiconductors under one metal did beat that. These compounds, the ordered alloys and interface energies are unchecked. So these values are this method's, and aren't known to be a real contact's.", "properties": {}}, "notes": ["with one cell, the barrier is that of the arrangement found, and another search could give a different one", "arsenic's chemical potential is against its layers as r²SCAN relaxed them, which lie much further apart than in grey arsenic", "every interface is clean and at 0 K; the search lets the outer 3 to 4 Å of each crystal mix, which for a reactive metal can take up most or all of the contact, as that may be only 11 Å thick", "the search is short and can miss the lowest arrangement, and the barriers have no image lowering or band bending", "the k-mesh is shifted to leave out the zone's centre, so states at a band's very edge aren't sampled; a negative barrier means that the Fermi level lies in the band, and its size is rough", "VASP supplied the band edges' small steps from the k-mesh to the true extrema, and the spin–orbit shift", "the two mixed elements' chemical potentials differ as the energies of formation of InAs and AlAs do, or as nearly as the contact allows", "InAlAs₂ is an ordered crystal, which stands for the alloy with equal parts"], "caution": "Some of these results are doubtful; see the notes after them.", "electron_barrier_eV": 0.68, "hole_barrier_eV": 0.68, "hse06_band_gap_eV": 1.36, "interface_energy_J_per_m2": 1.08, "interface_energy_with_no_reservoir_J_per_m2": 1.43, "values_are": "means over the cells", "cells_without_a_result": 0, "barrier_standard_error_eV": 0.14, "barrier_standard_error_is": "from the 0.14 eV by which such a contact's cells usually scatter", "chemical_potentials_against_the_elements_eV": {"In": -0.37, "Al": -0.85, "As": -0.37, "Nb": -0.56, "Ni": -0.19}, "cells": [{"contact_face": "(111)", "contact_strains_percent": [-0.2, -5.4], "area_angstrom2": 69.1, "formula": "Al16As36In16Nb16Ni56", "electron_barrier_eV": 0.68, "hole_barrier_eV": 0.68, "interface_energy_J_per_m2": 1.08, "rough_electron_barriers_at_the_semiconductors_upper_and_lower_faces_from_the_field_in_its_middle_eV": [0.59, 0.76], "k_mesh": [4, 2, 1], "largest_force_eV_per_angstrom": 0.077, "relaxation_settled": true, "thickest_mixed_layer_angstrom": 0.6, "contact_atoms": 72, "contact_atoms_over_3.6_angstrom_from_the_semiconductors": 39, "structure_from_the_learned_potential": {"lattice_angstrom": [[4.156, 4.156, 0.0], [-8.311, 8.311, 0.0], [-0.175, -3.401, 36.386]], "species": ["Nb", "Nb", "Ni", "Ni", "Ni", "Ni", "Nb", "Nb", "Ni", "Ni", "Ni", "Ni", "Ni", "Ni", "Ni", "As", "As", "Ni", "Ni", "As", "As", "In", "In", "In", "In", "As", "As", "As", "As", "Al", "Al", "Al", "Al", "As", "As", "As", "As", "In", "In", "In", "In", "As", "As", "As", "As", "Al", "Al", "Al", "Al", "As", "As", "As", "As", "In", "In", "In", "In", "As", "As", "As", "As", "Al", "Al", "Al", "Al", "As", "As", "As", "As", "In", "In", "In", "In", "As", "As", "As", "As", "Al", "Al", "Al", "As", "As", "Al", "As", "Ni", "As", "Ni", "Ni", "Ni", "Ni", "Ni", "Ni", "Nb", "Ni", "Nb", "Ni", "Ni", "Ni", "Nb", "Nb", "Ni", "Ni", "Ni", "Ni", "Ni", "Ni", "Ni", "Ni", "Nb", "Nb", "Ni", "Ni", "Ni", "Ni", "Nb", "Nb", "Ni", "Ni", "Ni", "Ni", "Ni", "Ni", "Ni", "Ni", "Nb", "Nb", "Ni", "Ni", "Ni", "Ni", "Nb", "Nb", "Ni", "Ni", "Ni", "Ni", "Ni", "Ni", "Ni", "Ni"], "cartesian_positions_angstrom": [[-0.81, 5.029, -14.709], [-7.049, 7.145, -14.683], [-4.508, 7.403, -14.481], [1.716, 5.343, -14.417], [-0.508, 2.628, -14.167], [-2.62, 8.927, -14.042], [-4.262, 5.006, -13.827], [1.933, 2.96, -13.785], [3.855, 4.537, -13.442], [-2.294, 6.526, -13.375], [0.138, 6.762, -13.041], [-6.109, 8.939, -13.045], [-4.186, 10.359, -12.682], [-1.892, 3.828, -12.702], [-5.829, 6.554, -12.428], [-3.979, 8.011, -12.251], [0.371, 4.466, -12.252], [-1.687, 8.324, -11.783], [0.166, 2.127, -11.646], [-7.632, 8.058, -11.474], [-3.586, 4.514, -11.332], [-5.845, 10.408, -10.566], [-2.227, 2.158, -10.523], [-2.111, 6.563, -10.01], [-2.029, 10.052, -9.905], [0.065, 2.117, -8.937], [0.078, 6.201, -8.606], [-4.218, 10.324, -8.503], [-4.137, 6.297, -8.346], [0.071, 8.27, -7.202], [-4.227, 8.339, -7.057], [-0.035, 0.083, -7.412], [0.043, 4.092, -7.36], [-2.052, 8.313, -5.881], [-6.356, 8.328, -5.884], [2.092, 4.158, -5.96], [-1.995, 4.135, -5.911], [-2.078, 6.233, -4.298], [-6.233, 6.233, -4.298], [2.078, 2.078, -4.298], [2.078, 6.233, -4.298], [0.0, 6.233, -2.695], [-4.156, 6.233, -2.695], [-4.156, 10.389, -2.695], [0.0, 2.078, -2.695], [0.0, 8.311, -1.348], [-4.156, 8.311, -1.348], [0.0, 0.0, -1.348], [0.0, 4.156, -1.348], [-2.078, 8.311, 0.0], [-6.233, 8.311, 0.0], [2.078, 4.156, 0.0], [-2.078, 4.156, 0.0], [-2.078, 6.233, 1.603], [-6.233, 6.233, 1.603], [2.078, 2.078, 1.603], [2.078, 6.233, 1.603], [0.0, 6.233, 3.206], [-4.156, 6.233, 3.206], [-4.156, 10.389, 3.206], [0.0, 2.078, 3.206], [0.0, 8.311, 4.554], [-4.156, 8.311, 4.554], [0.0, 0.0, 4.554], [0.0, 4.156, 4.554], [-2.081, 8.3, 5.879], [-6.254, 8.317, 5.93], [2.09, 4.167, 5.954], [-2.07, 4.138, 5.875], [-1.964, 6.216, 7.446], [-2.2, 10.358, 7.486], [-1.984, 2.131, 7.554], [2.016, 2.069, 7.568], [-4.144, 6.075, 8.858], [-4.23, 10.291, 9.175], [0.057, 6.085, 9.17], [0.025, 2.365, 9.267], [-4.269, 8.083, 10.145], [-3.994, 4.094, 10.232], [0.696, 4.263, 10.83], [3.116, 4.884, 10.929], [-2.021, 8.212, 11.283], [-4.354, 10.796, 11.735], [-6.231, 7.998, 11.91], [-0.589, 6.194, 11.935], [-2.323, 4.523, 12.012], [1.932, 6.278, 12.385], [-4.044, 8.363, 12.516], [-0.322, 3.665, 12.873], [-2.302, 9.961, 12.904], [2.142, 3.73, 12.982], [-3.97, 5.881, 13.224], [0.089, 1.17, 13.331], [-5.724, 9.766, 13.655], [-1.986, 7.416, 13.721], [0.5, 7.692, 13.807], [-3.927, 11.299, 14.176], [-1.822, 5.052, 14.321], [0.736, 5.322, 14.385], [-5.467, 7.432, 14.515], [-1.437, 2.683, 14.846], [-3.506, 9.003, 14.9], [1.001, 2.895, 15.036], [-1.049, 9.182, 15.192], [2.891, 4.439, 15.452], [-3.329, 6.519, 15.65], [-7.128, 8.801, 15.75], [-0.834, 6.708, 15.887], [-5.162, 10.347, 16.24], [-3.044, 4.091, 16.317], [-2.637, 10.656, 16.513], [-0.524, 4.381, 16.454], [-4.894, 7.982, 16.957], [1.348, 5.874, 16.903], [-2.37, 8.278, 17.178], [-0.302, 2.016, 17.104], [-4.564, 5.653, 17.619], [1.664, 3.574, 17.52], [-4.185, 12.092, 17.83], [-2.09, 5.858, 17.879], [-6.46, 9.423, 18.251], [-0.201, 7.332, 18.303], [-3.992, 9.641, 18.555], [-1.891, 3.39, 18.55], [-6.174, 7.024, 19.002], [0.068, 4.927, 18.989], [-3.653, 7.329, 19.234], [2.579, 5.23, 19.179], [-1.756, 8.805, 19.662], [0.296, 2.564, 19.629], [-3.403, 4.947, 19.859], [2.803, 2.862, 19.833], [-1.449, 6.488, 20.312], [-7.677, 8.574, 20.305], [-5.228, 8.792, 20.583], [1.025, 6.688, 20.568], [-3.304, 10.275, 20.969], [-1.248, 4.034, 21.009], [-5.024, 6.333, 21.275], [1.206, 4.218, 21.281]]}, "structure_relaxed_in_r2scan": {"lattice_angstrom": [[4.156, 4.156, 0.0], [-8.311, 8.311, 0.0], [-0.17, -3.391, 36.411]], "species": ["Nb", "Nb", "Ni", "Ni", "Ni", "Ni", "Nb", "Nb", "Ni", "Ni", "Ni", "Ni", "Ni", "Ni", "Ni", "As", "As", "Ni", "Ni", "As", "As", "In", "In", "In", "In", "As", "As", "As", "As", "Al", "Al", "Al", "Al", "As", "As", "As", "As", "In", "In", "In", "In", "As", "As", "As", "As", "Al", "Al", "Al", "Al", "As", "As", "As", "As", "In", "In", "In", "In", "As", "As", "As", "As", "Al", "Al", "Al", "Al", "As", "As", "As", "As", "In", "In", "In", "In", "As", "As", "As", "As", "Al", "Al", "Al", "As", "As", "Al", "As", "Ni", "As", "Ni", "Ni", "Ni", "Ni", "Ni", "Ni", "Nb", "Ni", "Nb", "Ni", "Ni", "Ni", "Nb", "Nb", "Ni", "Ni", "Ni", "Ni", "Ni", "Ni", "Ni", "Ni", "Nb", "Nb", "Ni", "Ni", "Ni", "Ni", "Nb", "Nb", "Ni", "Ni", "Ni", "Ni", "Ni", "Ni", "Ni", "Ni", "Nb", "Nb", "Ni", "Ni", "Ni", "Ni", "Nb", "Nb", "Ni", "Ni", "Ni", "Ni", "Ni", "Ni", "Ni", "Ni"], "cartesian_positions_angstrom": [[-0.784, 5.005, -14.709], [-7.044, 7.127, -14.711], [-4.51, 7.413, -14.486], [1.721, 5.326, -14.476], [-0.523, 2.598, -14.164], [-2.604, 8.914, -14.051], [-4.25, 5.016, -13.842], [1.946, 2.963, -13.77], [3.899, 4.514, -13.447], [-2.25, 6.506, -13.367], [0.211, 6.787, -13.062], [-6.101, 8.954, -13.012], [-4.14, 10.324, -12.678], [-1.808, 3.905, -12.654], [-5.816, 6.551, -12.425], [-3.986, 8.008, -12.256], [0.472, 4.507, -12.23], [-1.714, 8.332, -11.778], [0.177, 2.187, -11.666], [-7.66, 8.065, -11.452], [-3.609, 4.481, -11.348], [-5.839, 10.398, -10.592], [-2.225, 2.161, -10.528], [-2.121, 6.584, -10.022], [-2.058, 10.061, -9.918], [0.067, 2.12, -8.918], [0.068, 6.202, -8.595], [-4.244, 10.329, -8.497], [-4.147, 6.284, -8.355], [0.052, 8.267, -7.193], [-4.244, 8.33, -7.068], [-0.051, 0.09, -7.395], [0.025, 4.09, -7.346], [-2.068, 8.314, -5.877], [-6.368, 8.324, -5.878], [2.079, 4.158, -5.943], [-2.011, 4.138, -5.9], [-2.078, 6.233, -4.298], [-6.233, 6.233, -4.298], [2.078, 2.078, -4.298], [2.078, 6.233, -4.298], [0.0, 6.233, -2.695], [-4.156, 6.233, -2.695], [-4.156, 10.389, -2.695], [0.0, 2.078, -2.695], [0.0, 8.311, -1.348], [-4.156, 8.311, -1.348], [0.0, 0.0, -1.348], [0.0, 4.156, -1.348], [-2.078, 8.311, 0.0], [-6.233, 8.311, 0.0], [2.078, 4.156, 0.0], [-2.078, 4.156, 0.0], [-2.078, 6.233, 1.603], [-6.233, 6.233, 1.603], [2.078, 2.078, 1.603], [2.078, 6.233, 1.603], [0.0, 6.233, 3.206], [-4.156, 6.233, 3.206], [-4.156, 10.389, 3.206], [0.0, 2.078, 3.206], [0.0, 8.311, 4.554], [-4.156, 8.311, 4.554], [0.0, 0.0, 4.554], [0.0, 4.156, 4.554], [-2.083, 8.294, 5.873], [-6.248, 8.31, 5.923], [2.086, 4.161, 5.95], [-2.072, 4.139, 5.871], [-1.984, 6.214, 7.454], [-2.192, 10.347, 7.482], [-2.008, 2.127, 7.549], [2.013, 2.055, 7.572], [-4.155, 6.05, 8.874], [-4.225, 10.302, 9.17], [0.042, 6.083, 9.156], [0.0, 2.35, 9.259], [-4.307, 8.081, 10.127], [-4.001, 4.071, 10.274], [0.681, 4.268, 10.818], [3.089, 4.886, 10.936], [-2.051, 8.214, 11.26], [-4.357, 10.772, 11.737], [-6.275, 8.057, 11.865], [-0.606, 6.2, 11.922], [-2.326, 4.534, 12.009], [1.91, 6.31, 12.364], [-4.073, 8.366, 12.487], [-0.33, 3.67, 12.856], [-2.296, 9.973, 12.855], [2.126, 3.741, 12.974], [-3.998, 5.906, 13.207], [0.094, 1.162, 13.306], [-5.722, 9.78, 13.667], [-1.955, 7.445, 13.694], [0.522, 7.709, 13.81], [-3.918, 11.295, 14.169], [-1.808, 5.063, 14.302], [0.74, 5.338, 14.386], [-5.478, 7.448, 14.505], [-1.435, 2.701, 14.834], [-3.511, 9.01, 14.881], [0.992, 2.898, 15.029], [-1.043, 9.197, 15.205], [2.889, 4.444, 15.442], [-3.323, 6.538, 15.625], [-7.134, 8.81, 15.759], [-0.838, 6.704, 15.892], [-5.164, 10.352, 16.251], [-3.04, 4.099, 16.316], [-2.642, 10.671, 16.511], [-0.521, 4.394, 16.478], [-4.886, 7.979, 16.947], [1.355, 5.875, 16.901], [-2.36, 8.287, 17.164], [-0.299, 2.026, 17.106], [-4.548, 5.665, 17.611], [1.669, 3.588, 17.518], [-4.187, 12.1, 17.847], [-2.074, 5.866, 17.892], [-6.46, 9.424, 18.238], [-0.193, 7.341, 18.296], [-3.991, 9.637, 18.549], [-1.883, 3.396, 18.555], [-6.166, 7.017, 18.998], [0.082, 4.931, 19.008], [-3.649, 7.334, 19.223], [2.582, 5.248, 19.196], [-1.745, 8.791, 19.652], [0.319, 2.559, 19.635], [-3.385, 4.959, 19.87], [2.824, 2.868, 19.832], [-1.42, 6.489, 20.325], [-7.656, 8.573, 20.3], [-5.212, 8.784, 20.582], [1.053, 6.703, 20.587], [-3.295, 10.275, 20.967], [-1.223, 4.03, 21.026], [-5.017, 6.329, 21.287], [1.239, 4.225, 21.304]]}}], "notes_on_the_results": {"notes": ["in cell 1 the two interfaces together are rich in the semiconductor's anions, as the search could choose among a face's endings and add atoms; a real contact with fewer to draw on could have another barrier", "the search could add or remove atoms at the chemical potentials given, as if from a reservoir, and the interface energy includes what that gained; had the two crystals been their only source, with pure elements left over or the alloy's proportions shifted, the same cells would give 1.43 J/m², or less if those elements reacted in turn", "along (001) this ordered alloy is a stack of pure planes, and the search tried only three of each face's four endings, so which parent compound's layer meets the contact, and a surplus of up to a plane, may come from that limit or from only a slight preference"]}, "run_times": ["structure search with the learned potential PET-MAD, 2 runs (140 to 141 atoms): 797 to 916 s each on 16 vCPUs (AMD EPYC).", "r²SCAN relaxation in our DFT code (140 atoms): 170 s on 16 vCPUs (AMD EPYC).", "r²SCAN single point in our DFT code (140 atoms): 480 s on 16 vCPUs (AMD EPYC)."]}